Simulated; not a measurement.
{"material": "amorphous SiO₂/largely crystalline HfO₂ with an oxide layer of 75% Ga and 25% Nb", "family": "dipole layers between amorphous silica and largely crystalline hafnia", "design": {"dopant": "Nb", "codopant": "Ga", "share": 75}, "added_cations_1e14_per_cm2": {"Ga": 5.44, "Nb": 1.81}, "method": "Learned potentials made this structure. NEP89 quenched the two films, and PET-MAD relaxed them, and then, with every mass set to 25 u, melted the middle of the stack at 5000 K, held it at 3200 K for 4.5 ps, cooled it to 1400 K in 9 ps and then to 100 K, and relaxed it. r²SCAN at 500 eV (PAW, Γ point, dipole correction) then relaxed it for up to 12 steps, towards 0.12 eV/Å. Atoms tagged 0 stayed where the potentials put them, and those tagged 2 moved as one body. The undoped stacks' and crystalline oxides' values were calculated beforehand in the DFT code, with the same PAW files. A threshold shift is the vacuum step of a blank, which is the same stack with a layer of HfO₂, less this stack's.", "check_against_measurements": "This method missed its check: for six elements, differences between mean shifts were 0.32 V off, where 0.25 was allowed and predicting no change gives 0.44. That supports a large change's direction, and not its size. The other quantities are unchecked. No measured shift was compared for Ga. No measured shift was compared for Nb.", "limits": "There is no silicon channel, gate metal or fixed charge, and the layer was put at the interface by hand. The potentials have no explicit long-range electrostatics. PET-MAD's energies favour large dipoles more than r²SCAN's do, so it probably exaggerates differences between layers. The slab's free faces can set its gap. The melt's height is fixed by an assumed volume for each oxide, which the added thickness mostly repeats.", "note": "This is one small glass. Its step scatters from glass to glass by 0.6 to 1.2 V, depending on the layer, so only the mean of many is a prediction. A state's shares are as the DFT code divides it among the atoms, and another division would give other shares.", "zero_of_the_shifts": "The blank only adds HfO₂ to HfO₂, which should shift nothing, yet its vacuum step lies 0.26 ± 0.05 V from that of the stack with no layer, for an unknown cause. So the zero of these shifts is unsure by about that much, and those from the blank were mostly more negative than the measured ones.", "threshold_shift_of_all_cells_V": {"mean": 0.107, "standard_error": 0.062, "cells": 126, "mean_from_the_stack_with_no_layer": 0.369}, "r2SCAN": {"vacuum_step_hafnia_less_silica_eV": -1.112, "slab_gap_eV": 3.107, "highest_filled_state_shares": {"O": 0.96, "Si": 0.01, "Hf": 0.01, "Ga": 0.03, "Nb": 0.0}, "lowest_empty_state_shares": {"O": 0.3, "Si": 0.0, "Hf": 0.05, "Ga": 0.02, "Nb": 0.62}, "threshold_shift_V": -0.528, "largest_force_left_eV_per_angstrom": 0.955, "dopants": {"Ga": {"effective_coordination_number": 4.13, "oxygen_bond_angstrom": 1.896, "share_of_its_oxygens_on_Si": 0.32, "share_of_its_oxygens_on_Hf": 0.68}, "Nb": {"effective_coordination_number": 5.21, "oxygen_bond_angstrom": 1.954, "share_of_its_oxygens_on_Si": 0.36, "share_of_its_oxygens_on_Hf": 0.64}}, "Si_O_Si_bridges": 41, "oxygens_on_one_Si": 14, "O_O_bonds": 0}, "HSE06_on_that_structure": {"vacuum_step_hafnia_less_silica_eV": -1.189, "slab_gap_eV": 4.272}, "structure_from_the_learned_potentials": {"cell_angstrom": [10.5, 10.5, 29.0], "elements": "O O Si O Si O Si O O O O Si O Si O O Si O O O O O O Si O O O O Si O O O Si Si Si O O Si O O Si O Si O O Si Si O O Si O Si Si O Si Si O O O O O O O O O O O Si O O Si Si O O Hf Hf O O O Hf Hf O O O O Hf Hf O Hf O Hf Hf O O O O O O O Hf Hf O O O O O O O O O Hf Hf O O O Hf Hf O O Hf O Hf O O O O Hf O Hf Hf O Hf Hf O O O O O Hf O Hf O O O O O Ga Nb Ga Ga O O O O O O O O O Ga Ga Nb Ga O O O", "tags": "0000110011101101010100000011000010000101101100111010111101000110010010101112212211121221222121112122111121111221121212222122211122211222121212211111111111111111111111", "positions_angstrom": [[2.664, 7.051, 7.604], [5.564, 3.476, 8.076], [6.219, 0.589, 7.105], [2.446, 10.055, 9.015], [3.741, 6.325, 13.361], [5.891, 1.273, 10.54], [6.163, 3.412, 6.575], [1.375, 8.033, 5.571], [8.541, 9.204, 11.613], [6.123, 8.119, 11.36], [1.304, 7.994, 10.289], [8.824, 4.387, 7.393], [2.251, 6.176, 14.05], [7.737, 4.708, 11.081], [7.292, 1.156, 8.218], [10.441, 6.988, 12.901], [5.41, 6.345, 6.082], [4.065, 7.32, 9.869], [6.736, 7.254, 5.772], [0.013, 10.172, 10.092], [0.376, 8.959, 7.823], [8.032, 5.595, 8.073], [9.531, 3.603, 8.633], [0.558, 3.048, 8.655], [3.46, 4.846, 8.654], [6.916, 9.828, 6.371], [2.075, 3.308, 12.565], [7.215, 6.062, 10.307], [0.179, 8.973, 6.224], [4.008, 6.889, 5.387], [3.392, 2.081, 8.676], [5.607, 4.732, 5.758], [2.317, 3.75, 11.079], [7.649, 8.38, 6.563], [3.836, 6.4, 8.531], [9.908, 4.815, 6.252], [5.872, 1.86, 6.108], [9.508, 10.496, 11.296], [5.21, 6.528, 7.68], [9.274, 5.149, 11.6], [0.404, 0.274, 14.173], [7.77, 8.082, 8.173], [4.509, 8.23, 11.152], [9.574, 6.964, 9.715], [9.162, 8.438, 5.925], [3.307, 0.58, 8.053], [8.085, 6.788, 9.117], [10.361, 0.374, 12.605], [7.139, 4.667, 12.608], [0.934, 4.253, 6.147], [1.726, 5.334, 10.965], [4.21, 3.451, 8.939], [7.291, 1.737, 9.842], [6.385, 10.339, 12.704], [1.048, 9.275, 9.269], [5.162, 0.56, 11.843], [0.987, 2.714, 5.525], [3.867, 3.501, 10.565], [1.383, 4.032, 7.676], [1.86, 5.415, 5.514], [4.829, 0.07, 7.801], [1.21, 3.005, 10.107], [8.548, 1.145, 10.667], [2.594, 0.757, 6.598], [7.766, 3.491, 6.593], [4.474, 5.114, 12.598], [0.278, 0.039, 5.718], [2.464, 6.873, 5.984], [4.245, 9.846, 11.186], [0.528, 1.597, 7.907], [7.116, 8.932, 12.353], [1.073, 1.298, 6.377], [2.756, 3.048, 18.889], [8.461, 2.353, 17.291], [0.943, 3.498, 18.19], [2.472, 8.635, 23.192], [1.002, 8.638, 21.798], [7.396, 8.016, 13.672], [8.973, 8.646, 21.591], [2.474, 1.633, 23.191], [8.746, 8.644, 19.534], [10.062, 8.659, 17.952], [4.838, 6.662, 19.845], [1.327, 10.386, 23.612], [10.18, 3.402, 19.903], [2.474, 5.131, 23.189], [10.39, 3.384, 22.076], [2.722, 0.19, 19.058], [7.727, 5.137, 23.176], [3.772, 6.884, 23.562], [5.136, 6.886, 22.086], [3.703, 4.941, 19.481], [3.77, 10.384, 23.567], [5.008, 10.354, 20.07], [7.685, 3.295, 19.715], [0.284, 1.534, 18.101], [8.973, 1.636, 21.594], [5.316, 1.259, 17.812], [1.005, 5.134, 21.793], [5.134, 10.385, 22.089], [0.758, 6.91, 18.208], [1.472, 6.8, 16.33], [1.787, 5.375, 18.973], [7.464, 7.08, 19.369], [3.719, 8.639, 21.606], [5.108, 8.662, 18.169], [7.242, 10.136, 16.158], [4.286, 5.61, 17.541], [9.52, 4.592, 14.843], [6.249, 8.637, 21.793], [5.138, 3.385, 22.086], [8.682, 5.88, 13.707], [4.966, 3.458, 19.993], [6.251, 1.634, 21.799], [9.759, 5.011, 17.84], [10.392, 6.886, 22.075], [4.204, 1.636, 19.361], [9.024, 6.889, 23.544], [6.581, 10.384, 23.611], [7.726, 8.637, 23.178], [8.977, 5.138, 21.591], [2.928, 5.261, 15.859], [1.326, 3.386, 23.613], [9.022, 10.388, 23.554], [3.723, 1.632, 21.605], [10.179, 10.312, 19.98], [8.823, 1.798, 19.293], [9.571, 0.591, 15.066], [7.728, 1.634, 23.182], [10.388, 10.388, 22.079], [3.771, 3.381, 23.562], [8.2, 4.216, 16.299], [8.521, 5.077, 19.488], [6.251, 5.137, 21.792], [6.582, 3.389, 23.607], [1.329, 6.883, 23.607], [10.006, 6.878, 19.918], [9.021, 3.387, 23.547], [0.927, 10.194, 18.461], [3.723, 5.132, 21.606], [5.654, 4.374, 14.093], [1.005, 1.637, 21.797], [6.583, 6.888, 23.606], [7.75, 10.357, 18.973], [4.609, 6.151, 14.787], [3.751, 7.675, 12.487], [6.208, 10.192, 17.823], [0.331, 6.556, 11.102], [7.875, 8.482, 15.443], [0.691, 7.511, 14.712], [9.328, 7.329, 15.231], [1.662, 1.245, 14.468], [0.943, 9.28, 14.562], [1.604, 3.956, 16.422], [3.885, 3.592, 14.874], [7.112, 5.433, 15.047], [7.069, 5.123, 17.87], [4.409, 1.549, 12.844], [7.103, 2.846, 15.14], [8.037, 1.306, 15.725], [3.748, 9.0, 19.528], [5.934, 6.752, 18.039], [2.961, 2.29, 13.762], [2.079, 8.284, 18.861], [6.826, 7.576, 16.687], [7.404, 3.366, 10.215]]}, "structure_after_r2SCAN": {"cell_angstrom": [10.5, 10.5, 29.0], "elements": "O O Si O Si O Si O O O O Si O Si O O Si O O O O O O Si O O O O Si O O O Si Si Si O O Si O O Si O Si O O Si Si O O Si O Si Si O Si Si O O O O O O O O O O O Si O O Si Si O O Hf Hf O O O Hf Hf O O O O Hf Hf O Hf O Hf Hf O O O O O O O Hf Hf O O O O O O O O O Hf Hf O O O Hf Hf O O Hf O Hf O O O O Hf O Hf Hf O Hf Hf O O O O O Hf O Hf O O O O O Ga Nb Ga Ga O O O O O O O O O Ga Ga Nb Ga O O O", "tags": "0000110011101101010100000011000010000101101100111010111101000110010010101112212211121221222121112122111121111221121212222122211122211222121212211111111111111111111111", "positions_angstrom": [[2.664, 7.051, 7.604], [5.564, 3.476, 8.076], [6.219, 0.589, 7.105], [2.446, 10.055, 9.015], [3.81, 6.356, 13.239], [5.91, 1.286, 10.528], [6.163, 3.412, 6.575], [1.375, 8.033, 5.571], [8.553, 9.192, 11.634], [6.181, 8.198, 11.179], [1.32, 7.993, 10.259], [8.824, 4.387, 7.393], [2.285, 6.167, 13.789], [7.749, 4.667, 10.959], [7.292, 1.156, 8.218], [10.432, 6.974, 12.774], [5.41, 6.345, 6.082], [4.052, 7.326, 9.854], [6.736, 7.254, 5.772], [-0.029, 10.157, 10.022], [0.376, 8.959, 7.823], [8.032, 5.595, 8.073], [9.531, 3.603, 8.633], [0.558, 3.048, 8.655], [3.46, 4.846, 8.654], [6.916, 9.828, 6.371], [2.046, 3.323, 12.552], [7.208, 6.063, 10.279], [0.179, 8.973, 6.224], [4.008, 6.889, 5.387], [3.392, 2.081, 8.676], [5.607, 4.732, 5.758], [2.308, 3.721, 11.055], [7.649, 8.38, 6.563], [3.836, 6.4, 8.531], [9.908, 4.815, 6.252], [5.872, 1.86, 6.108], [9.509, 10.466, 11.252], [5.21, 6.528, 7.68], [9.288, 5.104, 11.461], [0.338, 0.233, 14.108], [7.77, 8.082, 8.173], [4.558, 8.275, 11.074], [9.584, 6.976, 9.654], [9.162, 8.438, 5.925], [3.307, 0.58, 8.053], [8.079, 6.795, 9.1], [10.455, 0.284, 12.505], [7.14, 4.578, 12.46], [0.934, 4.253, 6.147], [1.736, 5.3, 10.86], [4.21, 3.451, 8.939], [7.303, 1.719, 9.815], [6.37, 10.307, 12.681], [1.053, 9.278, 9.251], [5.173, 0.55, 11.801], [0.987, 2.714, 5.525], [3.862, 3.477, 10.56], [1.383, 4.032, 7.676], [1.86, 5.415, 5.514], [4.829, 0.07, 7.801], [1.207, 2.95, 10.102], [8.544, 1.138, 10.676], [2.594, 0.757, 6.598], [7.766, 3.491, 6.593], [4.519, 5.173, 12.417], [0.278, 0.039, 5.718], [2.464, 6.873, 5.984], [4.254, 9.874, 11.102], [0.528, 1.597, 7.907], [7.107, 8.905, 12.313], [1.073, 1.298, 6.377], [2.548, 2.71, 18.462], [8.235, 2.135, 16.954], [0.756, 3.173, 17.742], [2.254, 8.272, 22.754], [0.784, 8.275, 21.361], [7.321, 7.887, 13.57], [8.755, 8.283, 21.153], [2.256, 1.27, 22.754], [8.464, 8.283, 19.023], [9.851, 8.311, 17.513], [4.663, 6.324, 19.47], [1.109, 10.023, 23.175], [9.978, 3.085, 19.469], [2.256, 4.768, 22.752], [10.172, 3.021, 21.638], [2.472, -0.126, 18.565], [7.509, 4.773, 22.738], [3.554, 6.52, 23.124], [4.918, 6.522, 21.648], [3.494, 4.559, 19.064], [3.552, 10.021, 23.129], [4.758, 9.982, 19.616], [7.472, 2.956, 19.363], [0.053, 1.226, 17.692], [8.755, 1.272, 21.156], [5.066, 0.865, 17.346], [0.787, 4.77, 21.355], [4.916, 10.022, 21.651], [0.533, 6.563, 17.857], [1.357, 6.598, 16.031], [1.587, 5.035, 18.599], [7.204, 6.626, 19.249], [3.501, 8.276, 21.168], [4.852, 8.275, 17.718], [7.09, 9.938, 15.804], [4.154, 5.308, 17.246], [9.44, 4.411, 14.56], [6.031, 8.273, 21.355], [4.92, 3.021, 21.648], [8.648, 5.786, 13.521], [4.759, 3.079, 19.55], [6.033, 1.27, 21.362], [9.588, 4.716, 17.45], [10.174, 6.522, 21.637], [3.982, 1.271, 18.901], [8.806, 6.525, 23.106], [6.363, 10.02, 23.173], [7.508, 8.273, 22.74], [8.759, 4.774, 21.153], [2.833, 5.119, 15.577], [1.108, 3.022, 23.175], [8.804, 10.025, 23.116], [3.505, 1.269, 21.168], [9.978, 9.929, 19.517], [8.627, 1.46, 18.9], [9.446, 0.584, 14.849], [7.51, 1.271, 22.744], [10.17, 10.025, 21.641], [3.553, 3.018, 23.124], [8.107, 4.011, 15.989], [8.31, 4.711, 19.131], [6.033, 4.773, 21.354], [6.364, 3.026, 23.169], [1.111, 6.519, 23.169], [9.754, 6.546, 19.49], [8.803, 3.024, 23.109], [0.684, 9.859, 17.936], [3.505, 4.768, 21.168], [5.624, 4.28, 13.895], [0.787, 1.273, 21.359], [6.365, 6.524, 23.168], [7.512, 10.081, 18.636], [4.595, 6.084, 14.681], [3.91, 7.756, 12.467], [6.021, 9.824, 17.432], [0.35, 6.525, 11.001], [7.846, 8.264, 15.374], [0.645, 7.462, 14.528], [9.294, 7.161, 15.034], [1.62, 1.162, 14.406], [0.805, 9.252, 14.677], [1.494, 3.772, 16.049], [3.869, 3.51, 14.69], [7.067, 5.377, 14.869], [6.884, 4.873, 17.502], [4.39, 1.531, 12.779], [6.953, 2.72, 14.782], [7.803, 1.13, 15.389], [3.48, 8.673, 19.08], [5.8, 6.477, 17.875], [2.909, 2.199, 13.679], [1.824, 7.962, 18.514], [7.222, 7.656, 17.071], [7.412, 3.348, 10.089]]}, "run_times": ["melt and quench of 2 cells with the learned potential PET-MAD, 64 runs (166 atoms): 2,062 to 4,913 s each on 4 vCPUs (AMD EPYC, Intel Xeon).", "r²SCAN relaxation, 128 runs (166 atoms): 105 to 1,262 s each on 16 vCPUs (AMD EPYC, Intel Xeon).", "HSE06 single point, 4 runs (166 atoms): 441 to 734 s each on 16 vCPUs (AMD EPYC)."]}